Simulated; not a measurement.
{"formula": "CsLiRe2O8", "space_group": "P-3m1", "property": "effective masses", "method": {"name": "r²SCAN without spin–orbit coupling or phonons, as the bare bands' conductivity masses, averaged over each edge's carriers at 300 K", "program": "The DFT code and BoltzTraP2 26.3.1"}, "notes": ["A carrier's mass is the harmonic mean over directions.", "The distance to the next band is the least at one k-point, among the states within 0.1 eV of the edge.", "Spin–orbit coupling on its heavy atoms can change the masses markedly.", "Values are capped at 50 mₑ. A heavier mass is only rough, and the interpolation's noise can make it far too light.", "The remaining notes are on the crystal's structure and ground state.", "The gap in r²SCAN is typically 20 to 30% too narrow, by our tests."], "caution": "Some of these results are doubtful; see the notes after them.", "values": {"electron_mass_mₑ": 7.9, "electron_masses_by_direction_mₑ": {"in the ab plane": 7.3, "along c": 9.6}, "electron_density_of_states_mass_mₑ": 15, "effective_density_of_conduction_states_at_300_K_per_cm3": 1.4e+21, "conduction_bottom_at": "Γ", "distance_to_the_next_conduction_band_eV": 0.0, "hole_mass_mₑ": 5.7, "hole_masses_by_direction_mₑ": {"in the ab plane": 3.8, "along c": "over 50"}, "hole_density_of_states_mass_mₑ": 6.9, "effective_density_of_valence_states_at_300_K_per_cm3": 4.6e+20, "valence_top_at": "Γ", "distance_to_the_next_valence_band_eV": 0.09}, "structure": {"cell": {"a": 5.807, "c": 7.869}, "sites": [["Cs", "1a", 0, 0, 0], ["Li", "1b", 0, 0, 0.5], ["Re", "2d", "1/3", "2/3", 0.2734], ["O", "2d", "1/3", "2/3", 0.0534], ["O", "6i", 0.1704, 0.8296, 0.3425]], "relaxed_in": "r²SCAN", "starting_structure": "a calculated one from the Alexandria database"}, "ground_state": {"method": "r²SCAN", "program": "dft", "energy_above_hull_meV_per_atom": 12, "magnetic_order": "none"}, "notes_on_the_results": {"notes": ["Two bands meet at the conduction bottom, to within 5 meV.", "Holes, whose edge lies at Γ: 3.84 mₑ in the ab plane and 120 along c, with a harmonic mean of 5.68. Their density-of-states mass, with all bands and valleys, is 6.90 mₑ. At the edge's own wavevector, the next band lies 0.23 eV lower. Among the states within 0.1 eV of the edge, that vertical distance falls to about 0.09 eV."], "on_the_method": {"known_error": "We have no test on bands as narrow as its electrons' and holes', whose masses depend strongly on the functional, and whose real carriers often hop as small polarons."}}, "run_times": {"this_property": ["r²SCAN single point with band energies, 2 runs (12 atoms, 48 k-points): 9 s (bands at 22 k-points) and 27 s (bands at 38 k-points) on 4 vCPUs (Intel Xeon).", "r²SCAN single point with band energies, 3 runs (12 atoms, 48 k-points): from 12 s (bands at 215 k-points) to 19 s (bands at 320 k-points) on 16 vCPUs (Intel Xeon), summing to 49 s.", "BoltzTraP2, band interpolation and Boltzmann transport (12 atoms, 10 bands, 247 irreducible k-points): 8 s on 4 vCPUs (AMD EPYC).", "Together these used 16 vCPU-minutes."]}}